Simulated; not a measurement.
{"formula": "PtC4O2N2H10Cl2", "space_group": "P-1", "property": "band gap", "method": {"name": "HSE06, without phonons or spin–orbit coupling, but for the values that name the coupling", "program": "dft", "known_error": "In our tests on crystals of molecules or rare-gas atoms, HSE06's gap was 2 to 4.6 eV narrower than our G₀W₀'s and 3.8 narrower than one measured band gap, though 0.3 above one edge of absorption."}, "notes": ["If this gap lies between the filled and the empty d levels of Pt, excitations within that shell can absorb light far below it.", "HSE06's band edges were sought on its k-mesh, at points where the ground state's bands lie at or near their edges, and where its own levels pointed to a narrower gap. So a place that symmetry doesn't fix is usually taken from those bands, and is only rough.", "The change that spin–orbit coupling makes to the gap is from HSE06 made self-consistent with it.", "Coordinates of k are in the reciprocal axes of the conventional cell."], "caution": "The crystal's structure or ground state is in some doubt; see the notes after the results.", "values": {"band_gap_eV": 4.28, "gap_type": "indirect", "valence_top_at": "zone-boundary point k = (0.5, 0.5, 0.5)", "conduction_bottom_at": "near k = (0.45, −0.26, 0.12)", "least_direct_gap_eV": 4.33, "least_direct_gap_at": "near k = (0.47, −0.27, 0.15)", "band_gap_with_spin_orbit_eV": 4.04, "gap_type_with_spin_orbit": "indirect, but nearly direct", "least_direct_gap_with_spin_orbit_eV": 4.07}, "structure": {"cell": {"a": 3.906, "b": 6.787, "c": 8.593, "alpha": 76.7, "beta": 83.72, "gamma": 79.06}, "sites": [["N", "2i", 0.171, 0.8996, 0.8005], ["H", "2i", 0.0648, 0.7938, 0.5101], ["H", "2i", 0.0604, 0.3473, 0.1482], ["H", "2i", 0.1642, 0.5313, 0.6098], ["H", "2i", 0.4872, 0.6941, 0.5738], ["H", "2i", 0.4401, 0.1128, 0.7399], ["Pt", "1a", 0, 0, 0], ["C", "2i", 0.0987, 0.742, 0.7614], ["C", "2i", 0.2113, 0.6855, 0.6052], ["O", "2i", 0.3666, 0.0169, 0.6845], ["Cl", "2i", 0.3039, 0.706, 0.1523]], "relaxed_in": "r²SCAN+rVV10", "starting_structure": "a measured one from the Crystallography Open Database"}, "ground_state": {"method": "r²SCAN+rVV10", "program": "dft", "energy_above_hull_meV_per_atom": 352, "band_gap_eV": 3.08, "band_gap_with_spin_orbit_eV": 2.83, "magnetic_order": "none"}, "notes_on_the_results": {"notes": ["The remaining notes are on the crystal's structure and ground state.", "Its volume ends 5% smaller and its cell's a ends 7% shorter than in the measured structure from which it began. The calculation leaves out thermal and zero-point expansion."]}, "run_times": {"this_property": ["HSE06 single point with band energies, 2 runs (21 atoms): 14 s (24 k-points, bands at 2 k-points) and 15 s (30 k-points, bands at 8 k-points) on 16 vCPUs (AMD EPYC).", "HSE06+SOC single point with band energies (21 atoms, 24 k-points, bands at 2 k-points): 84 s on 16 vCPUs (AMD EPYC).", "Together these used 30 vCPU-minutes."]}}